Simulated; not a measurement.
{"series": "Rh adatoms on faces of Ru", "what_changes": "the face", "about": "These values are gathered from the members' own records, and the series may have further members that aren't given here. A pair of members is compared in the methods that have both. The methods disagree on it if two put it in opposite orders, each by more than any stated margin, and it's otherwise too close to tell if one is within that margin. Signs are counted likewise. A percentage is null where the mean size is within the margin. Agreement between methods doesn't show that they're right.", "quantities": [{"quantity": "barrier for hopping, in the easiest direction, in eV", "methods_and_checks": ["Plane-wave PAW in the DFT code. Sites and paths were searched on a learned potential that was corrected to each member's first method, and were converged in every semilocal one, while any hybrid's values are single points. A barrier for hopping is the highest saddle on the lowest route that was found from the adatom's lowest site to a copy of it, less that site's energy. On flat faces, mostly of metals, r²SCAN+rVV10's barriers have a median error of 26% against 87 measurements, which misses our mark of 20%."], "members": [{"member": "Ru(0001)", "r²SCAN+rVV10": 0.399, "PBEsol": 0.411, "RPBE": 0.367}, {"member": "Ru(10-10)", "note": "Its own record lists a doubt.", "PBEsol": 0.487, "r²SCAN+rVV10": 0.513, "RPBE": 0.454}], "agreement": {"margin": 0.02, "all methods": {"on_each_member's_sign": {"agree": 2, "disagree": 0}, "on_each_pair's_order": {"agree": 1, "disagree": 0}}, "PBEsol against r²SCAN+rVV10": {"on_each_member's_sign": {"agree": 2, "disagree": 0}, "on_each_pair's_order": {"agree": 1, "disagree": 0}, "mean_difference": -0.007, "mean_absolute_difference_as_percent_of_the_mean_size": 4.2, "mean_absolute_difference_in_changes_between_members_as_percent_of_their_mean_size": 33.3}, "RPBE against r²SCAN+rVV10": {"on_each_member's_sign": {"agree": 2, "disagree": 0}, "on_each_pair's_order": {"agree": 1, "disagree": 0}, "mean_difference": -0.0455, "mean_absolute_difference_as_percent_of_the_mean_size": 10.0, "mean_absolute_difference_in_changes_between_members_as_percent_of_their_mean_size": 23.7}}}, {"quantity": "adsorption energy, in eV", "methods_and_checks": ["Plane-wave PAW in the DFT code. Sites and paths were searched on a learned potential that was corrected to each member's first method, and were converged in every semilocal one, while any hybrid's values are single points. An adsorption energy is from the clean slab and the free atom, and is negative where the atom binds. Against 26 measured adsorption energies of metal atoms, nearly all on metals, r²SCAN+rVV10's median error is 26% (0.53 eV; always guessing the measured median gives 15%), and it binds too strongly in 21. That misses our mark of 10%."], "members": [{"member": "Ru(0001)", "r²SCAN+rVV10": -4.908, "PBEsol": -5.714, "RPBE": -4.373}, {"member": "Ru(10-10)", "note": "Its own record lists a doubt.", "PBEsol": -6.484, "r²SCAN+rVV10": -5.591, "RPBE": -5.014}], "agreement": {"margin": 0.02, "all methods": {"on_each_member's_sign": {"agree": 2, "disagree": 0}, "on_each_pair's_order": {"agree": 1, "disagree": 0}}, "PBEsol against r²SCAN+rVV10": {"on_each_member's_sign": {"agree": 2, "disagree": 0}, "on_each_pair's_order": {"agree": 1, "disagree": 0}, "mean_difference": -0.849, "mean_absolute_difference_as_percent_of_the_mean_size": 16.2, "mean_absolute_difference_in_changes_between_members_as_percent_of_their_mean_size": 12.7}, "RPBE against r²SCAN+rVV10": {"on_each_member's_sign": {"agree": 2, "disagree": 0}, "on_each_pair's_order": {"agree": 1, "disagree": 0}, "mean_difference": 0.556, "mean_absolute_difference_as_percent_of_the_mean_size": 10.6, "mean_absolute_difference_in_changes_between_members_as_percent_of_their_mean_size": 6.1}}}]}